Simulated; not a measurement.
{"formula": "Rb14Ba2O9", "space_group": "P-3", "property": "band gap", "method": {"name": "HSE06, without phonons or spin–orbit coupling, but for the values that name the coupling", "program": "dft", "known_error": "In our tests on 150 semiconductors to which it gave 1 to 4 eV, HSE06 missed the measured gap by 0.3 eV on average, and was up to about 1 eV too narrow in ionic ones."}, "values": {"band_gap_eV": 2.55, "gap_type": "indirect", "valence_top_at": "M", "conduction_bottom_at": "Γ", "least_direct_gap_eV": 2.62, "least_direct_gap_at": "Γ", "band_gap_with_spin_orbit_eV": 2.54}, "structure": {"cell": {"a": 8.113, "c": 11.321}, "sites": [["Rb", "2c", 0, 0, 0.257], ["Rb", "6g", 0.0461, 0.3599, 0.0918], ["Rb", "6g", 0.075, 0.694, 0.4105], ["Ba", "2d", "1/3", "2/3", 0.7387], ["O", "1a", 0, 0, 0], ["O", "2d", "1/3", "2/3", 0.9645], ["O", "6g", 0.0611, 0.7067, 0.6595]], "relaxed_in": "r²SCAN+rVV10", "starting_structure": "a calculated one from the Alexandria database"}, "ground_state": {"method": "r²SCAN+rVV10", "program": "dft", "energy_above_hull_meV_per_atom": 9, "band_gap_eV": 1.56, "magnetic_order": "none"}, "notes_on_the_results": {"notes": ["The gap with spin–orbit coupling is HSE06's, less the 0.01 eV that the coupling takes from the gap in r²SCAN on this structure."]}, "run_times": {"this_property": ["HSE06 single point with band energies (25 atoms, 18 k-points, bands at 2 k-points): 52 s on 16 vCPUs (Intel Xeon).", "r²SCAN single point (25 atoms, 18 k-points): 42 s on 4 vCPUs (Intel Xeon).", "r²SCAN single point (25 atoms, 72 k-points): 16 s on 16 vCPUs (Intel Xeon).", "r²SCAN single point with band energies, 2 runs (25 atoms, 18 k-points): 19 s (bands at 25 k-points) and 25 s (bands at 37 k-points) on 16 vCPUs (Intel Xeon).", "r²SCAN+SOC single point with band energies (25 atoms, 18 k-points, with a search for the band edges over many further k-points): 46 s on 16 vCPUs (Intel Xeon).", "Together these used 45 vCPU-minutes.", "Of these, the runs added for a study of the band edges with spin–orbit coupling (methods run: r²SCAN, r²SCAN+SOC) used 31 vCPU-minutes.", "A calculation may also rest on runs that weren't added for it."]}}